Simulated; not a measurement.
{"title": "Sb dissolved in IrO₂", "series": ["Guests in IrO₂, between the sites", "Guests in IrO₂, on the Ir site", "Guests in IrO₂, on the O site", "Sb in conducting borides, oxides and phosphides, between the sites", "Sb in conducting borides, oxides and phosphides, on a metal's site", "Sb in conducting borides, oxides and phosphides, on a non-metal's site"], "method": "Plane-wave PAW DFT in our DFT code, in a neutral periodic cell of the ideal crystal, of fixed size, at 0 K, with no zero-point energy or spin–orbit coupling. The learned potential PET-MAD-S 1.6 proposed starting structures, and gives none of the values. r²SCAN relaxed them with quicker settings: a 2×2×2 k-mesh, a smearing of 0.2 eV, coarser grids, larger cores for a host's late metals, and plane waves that fade out around 390 eV. r²SCAN's energies are single points at those structures, on a 5×5×5 mesh (interpolated from a coarser one) with that cutoff at 570 eV and a search for lower electronic and magnetic states, and are extrapolated from a smearing of 0.1 eV to none. PBEsol, RPBE and optB86b-vdW gave single points on the coarse mesh, with spin only where r²SCAN has moments and with those structures stretched to each one's own lattice, and take r²SCAN's correction for the mesh.", "definitions": "A solution energy is that of putting one guest atom in the crystal, and is positive where that costs energy. The guest comes from rhombohedral Sb. A removed host atom goes to a reservoir at either of two limits. Each is where the host meets that pure element (face-centred cubic Ir; O₂ gas) or, if that comes first, where the other element's vacancies cost nothing. Each method has its own limits, which are named as in r²SCAN. These are outer bounds, which ignore antisites, the host's other compounds and any that the guest would form. A relaxation volume is by how much the defect would swell the crystal at a fixed shape (which the bulk modulus also assumes), from the cell's pressure. The strain energy is roughly what that swelling would take off the solution energy, and hasn't been taken off. A route's highest saddle includes the making of any vacancy, and so is its activation energy in equilibrium, along its easiest direction. Routes and sites that aren't listed aren't compared, and may be lower.", "known_errors": "These solution energies haven't been checked against measurements. Interstitials' barriers in compounds haven't been checked against measurements. In compounds, activation energies were on average 51% off the measured ones, and 9 of 10 were too high. That misses our mark for the values. In tests, a final mesh 1.6 times as dense moved 9 solution energies by 0.03 eV on average (0.9% of their size, and 0.06 eV at most). Cells of twice the size moved 15 solution energies by 0.05 eV on average (1.4% of their size, and 0.19 eV at most). VASP in our DFT code's place moved 9 solution energies by 0.01 eV on average (0.3% of their size, and 0.03 eV at most).", "doubts": ["Some of these results are doubtful; see the notes after them."], "host": {"name": "IrO₂", "structure": "rutile", "space_group": "P4_2/mnm (136)", "r²SCAN lattice constants, Å": [4.488, 4.488, 3.161], "r²SCAN bulk modulus, GPa": 305, "supercell": "144 sites, at least 12.69 Å from their images", "formation energy, eV per atom": {"r²SCAN": -0.95, "PBEsol": -0.88, "RPBE": -0.61, "optB86b-vdW": -0.95}, "r²SCAN mean Bader charges, e": {"Ir": 1.86, "O": -0.93}, "r²SCAN chemical potentials, in eV from the pure elements'": {"Ir-rich": {"Ir": 0.0, "O": -1.43}, "O-rich": {"Ir": -2.86, "O": 0.0}}}, "sites": {"on the Ir site": {"solution energy, eV": {"against pure Ir": {"r²SCAN": -1.35, "PBEsol": -1.04, "RPBE": -1.02, "optB86b-vdW": -1.01}, "Ir-rich": {"r²SCAN": -1.35, "PBEsol": -1.04, "RPBE": -1.02, "optB86b-vdW": -1.01}, "O-rich": {"r²SCAN": -4.21, "PBEsol": -3.69, "RPBE": -2.84, "optB86b-vdW": -3.85}}, "agreement": "r²SCAN, PBEsol, RPBE and optB86b-vdW put its value against pure Ir from -1.35 to -1.01 eV, a spread of 25% of r²SCAN's value.", "in r²SCAN": {"guest's nearest atoms' distances, Å": {"O": [1.97, 1.97, 2.0, 2.0, 2.0, 2.0]}, "guest's Bader charge, e": 3.04, "guest's Bader volume, Å³": 9.2, "guest's moment, μB": 0.0, "relaxation volume, Å³": 3.8, "those distances in the perfect crystal, Å": {"O": [1.96, 1.96, 1.99, 1.99, 1.99, 1.99]}, "guest's distance from the site, Å": 0.0, "largest move of a host atom, Å": 0.04, "strain energy of the fixed cell, eV": 0.01, "atoms around the guest (x y z from it, Å)": "O 1.39 1.39 0.00; O -1.39 -1.39 0.00; O 0.87 -0.87 1.58; O -0.87 0.87 -1.58; O -0.87 0.87 1.58; O 0.87 -0.87 -1.58; Ir 0.00 0.00 3.17; Ir 0.00 0.00 -3.17; O -3.12 1.40 0.00; O 3.12 -1.40 0.00; O -1.40 3.12 0.00; O 1.40 -3.12 0.00"}}, "on the O site": {"solution energy, eV": {"against pure O": {"r²SCAN": 7.53, "PBEsol": 7.4, "RPBE": 6.58, "optB86b-vdW": 7.35}, "Ir-rich": {"r²SCAN": 6.1, "PBEsol": 6.08, "RPBE": 5.67, "optB86b-vdW": 5.93}, "O-rich": {"r²SCAN": 7.53, "PBEsol": 7.4, "RPBE": 6.58, "optB86b-vdW": 7.35}}, "agreement": "r²SCAN, PBEsol, RPBE and optB86b-vdW put its value against pure O from 6.58 to 7.53 eV, a spread of 13% of r²SCAN's value.", "in r²SCAN": {"guest's nearest atoms' distances, Å": {"O": [2.08, 2.53, 2.53, 2.57, 2.57], "Ir": [2.36, 2.41, 2.41]}, "guest's Bader charge, e": 1.59, "guest's Bader volume, Å³": 13.6, "guest's moment, μB": 0.0, "relaxation volume, Å³": 17.9, "those distances in the perfect crystal, Å": {"Ir": [1.96, 1.99, 1.99], "O": [2.43]}, "guest's distance from the site, Å": 0.96, "largest move of a host atom, Å": 0.32, "strain energy of the fixed cell, eV": 0.2, "atoms around the guest (x y z from it, Å)": "O 1.00 -1.82 0.00; Ir -2.24 -0.72 0.00; Ir 0.33 1.71 1.67; Ir 0.33 1.71 -1.67; O 1.87 0.40 -1.65; O 1.87 0.40 1.65; O -1.23 -1.57 1.62; O -1.23 -1.58 -1.62; Ir 2.66 -0.54 0.00; O 1.12 2.55 0.00; O -2.87 0.26 1.59; O -2.87 0.26 -1.59; Ir 0.26 -2.88 1.61; Ir 0.26 -2.88 -1.61; O -0.54 0.79 3.21; O -0.54 0.79 -3.21"}}, "added, as an interstitial": {"solution energy, eV": {"r²SCAN": 4.93, "PBEsol": 5.32, "RPBE": 5.24, "optB86b-vdW": 5.14}, "agreement": "r²SCAN, PBEsol, RPBE and optB86b-vdW put it from 4.93 to 5.32 eV, a spread of 8% of r²SCAN's value.", "in r²SCAN": {"form": "The guest is on a site of Ir, 0.06 Å from its centre. An atom of Ir (3.9 Å from the guest) lies off the sites, 1.94 Å from an atom of O.", "guest's nearest atoms' distances, Å": {"O": [1.97, 1.98, 1.98, 1.98, 2.0, 2.01]}, "guest's Bader charge, e": 3.05, "guest's Bader volume, Å³": 9.1, "guest's moment, μB": 0.0, "relaxation volume, Å³": 15.1, "atoms around the guest (x y z from it, Å)": "O 0.62 -1.06 -1.54; O -1.44 -1.35 0.00; O 1.45 1.35 -0.02; O -0.82 0.90 1.56; O 0.90 -0.86 1.56; O -0.88 0.89 -1.56; Ir 0.05 0.02 3.16; Ir -0.16 -0.05 -3.18; O 1.45 -3.06 -0.03; O -3.08 1.43 -0.02; O -1.36 3.16 -0.03; O 3.17 -1.33 -0.01", "strain energy of the fixed cell, eV": 0.14}}}, "compared": {"Ir-rich": {"lowest of these sites": {"r²SCAN": "Ir site", "PBEsol": "Ir site", "RPBE": "Ir site", "optB86b-vdW": "Ir site"}, "each route's highest saddle over the guest on its lowest site, eV": {"as an interstitial": {"r²SCAN": 7.45, "PBEsol": 6.88, "RPBE": 6.81, "optB86b-vdW": 6.73}, "by Ir vacancies": {"r²SCAN": 8.61, "PBEsol": 7.52, "RPBE": 6.17, "optB86b-vdW": 7.47}}, "lowest of these routes": {"r²SCAN": "as an interstitial", "PBEsol": "as an interstitial", "RPBE": "by Ir vacancies", "optB86b-vdW": "as an interstitial"}}, "O-rich": {"lowest of these sites": {"r²SCAN": "Ir site", "PBEsol": "Ir site", "RPBE": "Ir site", "optB86b-vdW": "Ir site"}, "each route's highest saddle over the guest on its lowest site, or in a pair with a vacancy where that lies lower, eV": {"as an interstitial": {"r²SCAN": 10.31, "PBEsol": 9.56, "RPBE": 8.63, "optB86b-vdW": 9.68}, "by Ir vacancies": {"r²SCAN": 5.75, "PBEsol": 4.9, "RPBE": 4.34, "optB86b-vdW": 4.75}}, "such a pair's depth under the lowest site, with its vacancy paid for and with no clusters, eV": {"on Ir sites": {"r²SCAN": -0.7, "PBEsol": 0.03, "RPBE": -0.09, "optB86b-vdW": 0.12}}, "lowest of these routes": {"r²SCAN": "by Ir vacancies", "PBEsol": "by Ir vacancies", "RPBE": "by Ir vacancies", "optB86b-vdW": "by Ir vacancies"}}}, "notes_on_the_results": {"doubts": ["The route as an interstitial has doubts, which its own record lists.", "The route by Ir vacancies has doubts, which its own record lists."]}, "run_times": ["r²SCAN relaxation of the perfect supercell, in our DFT code (144 atoms): 59 s on 16 vCPUs (AMD EPYC).", "r²SCAN single points at the full cutoff, on the fine mesh with a search for lower electronic states, and on the coarse mesh, in our DFT code (144 atoms): 539 s on 32 vCPUs (AMD EPYC).", "single points in PBEsol, RPBE, optB86b-vdW, in our DFT code (144 atoms): 159 s on 8 vCPUs (AMD EPYC).", "relaxations of a reference crystal or molecule in each functional, in our DFT code, 8 runs (1 to 6 atoms): 8 to 62 s each on 8 vCPUs (AMD EPYC).", "a search for single sites' forms with the learned potential PET-MAD-S 1.6, which only proposes structures, 2 runs (144 atoms): 100 to 128 s each on 4 vCPUs (Intel Xeon).", "r²SCAN relaxations of one site, in our DFT code, 2 runs (144 atoms): 105 to 118 s each on 8 vCPUs (AMD EPYC 9755).", "r²SCAN single points at the full cutoff, on the fine mesh with a search for lower electronic states, and on the coarse mesh, in our DFT code, 7 runs (144 to 145 atoms): 61 to 84 s each on one H100.", "single points in PBEsol, RPBE, optB86b-vdW, in our DFT code, 3 runs (144 to 145 atoms): 12 to 84 s each on one H100.", "a search for forms and paths with the learned potential PET-MAD-S 1.6, which only proposes structures, 2 runs (145 atoms): 1,747 to 2,765 s each on 8 vCPUs (AMD EPYC, Intel Xeon).", "a stretch of the search for the lowest path, which is many r²SCAN relaxations and elastic bands, in our DFT code (145 atoms): 486 s on one H100."]}